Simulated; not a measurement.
{"formula": "Fe7C3", "space_group": "Pnma", "property": "the elastic constants, and the bulk, shear and Young's moduli", "method": {"name": "small strains, starting from the crystal as relaxed in RPBE", "program": "our DFT code", "run_in": "RPBE", "as_run": ["Our DFT code strained the relaxed crystal, in RPBE."], "in_general": "The cell is strained slightly along each independent direction, its atoms are relaxed, and the elastic constants are read from the stresses, in the ground state's own method and magnetic order. The moduli are Hill's means for a dense polycrystal at 0 K. They say how a perfect crystal gives at first, and nothing of when it yields or breaks. Our DFT code, VASP or ABINIT gives the forces and stresses, and our own scripts fit the constants to them. Outside our DFT code they also relax the atoms, and they correct VASP's stress for its cutoff."}, "notes": ["Our DFT code strained the relaxed crystal, in RPBE."], "caution": "Some of these results are doubtful; see the notes after them.", "values": {"bulk_modulus_in_GPa": 221, "shear_modulus_in_GPa": 88, "Young's_modulus_in_GPa": 232}, "structure": {"cell": {"a": 4.552, "b": 6.909, "c": 11.825}, "sites": [["Fe", "4c", 0.0845, 0.25, 0.1274], ["Fe", "4c", 0.2713, 0.25, 0.9128], ["Fe", "4c", 0.2934, 0.25, 0.6982], ["Fe", "8d", 0.0662, 0.0636, 0.3083], ["Fe", "8d", 0.248, 0.5673, 0.0153], ["C", "4c", 0.4713, 0.25, 0.0626], ["C", "8d", 0.0382, 0.0249, 0.8527]], "relaxed_in": "RPBE", "starting_structure": "a calculated one from the Materials Project"}, "notes_on_the_results": {"notes": ["Elastic constants in GPa (atoms relaxed under strains of about 2%, x along a and y in the plane of a and b): C₁₁ = 337, C₁₂ = 153, C₁₃ = 150, C₂₂ = 370, C₂₃ = 145, C₃₃ = 385, C₄₄ = 101, C₅₅ = 94.1, C₆₆ = 48.6.", "A polycrystal, by Hill's mean: bulk modulus 221 GPa, shear modulus 87.6 GPa, Young's modulus 232 GPa, Poisson's ratio 0.32.", "A strain moves atoms by up to 0.08 Å, so a constant may depend on the strain's size."]}, "run_times": {"this_calculation": ["Our DFT code, RPBE relaxation in a fixed cell for the elastic constants, 7 runs (40 atoms, 280 k-points, spin-polarised): from 6.8 min (5 steps) to 56 min (6 steps) on 16 vCPUs, summing to 3.3 h.", "Our DFT code, RPBE single point for the elastic constants (40 atoms, 280 k-points, spin-polarised): 5.4 min on 16 vCPUs (Intel Xeon).", "Together these used 55 vCPU-hours."]}}